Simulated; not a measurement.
{"formula": "Y4Mg3Pd", "space_group": "P4/mmm", "property": "relaxed structure and formation energy", "method": {"name": "r²SCAN", "program": "dft", "known_error": "On alloys and other crystals with few anions or none in our tests, it missed measured formation enthalpies by 0.05 eV per atom and volumes by 1.5% on average. Its competing phases and elements may have used any of our builds. Put on one zero, their energies agreed within 0.13 meV per atom in nine of ten, but about one magnetic run in fifty ended in another state."}, "notes": ["A learned potential took the relaxation's first steps, and DFT finished it. No distortion of lower symmetry was looked for, except any that an order of spins or orbitals brings, so the crystal may be unstable against one.", "The hull is built from a list of measured and predicted phases of these elements, in the same method. Most of those were relaxed by a learned potential and then loosely by DFT, which in a few left the potential's cell as it was.", "In our tests the cohesive energies of 22 transition metals missed by 0.4 eV per atom on average, and a compound carries its elements' errors in proportion.", "The states at the Fermi level are averaged over about 0.1 eV.", "A label such as Y1 counts that element's sites, in the structure's order.", "The formation energy is relative to hcp Y (ferromagnetic in r²SCAN, unlike the real metal; the moments lower that metal by about 40 meV per Y atom), hcp Mg and fcc Pd (ferromagnetic in r²SCAN, unlike the real metal; the moments lower that metal by about 10 meV per Pd atom).", "Our list of phases has no other structure of this formula, so none was compared."], "caution": "Some of these results are doubtful; see the notes after them.", "values": {"formation_energy_eV_per_atom": -0.298, "energy_above_hull_meV_per_atom": 27, "cohesive_energy_eV_per_atom": 3.51, "band_gap_eV": 0.0, "states_at_fermi_level_per_eV_per_atom": 0.71, "unenhanced_sommerfeld_coefficient_mJ_per_K2_per_mol_of_atoms": 1.68, "density_g_per_cm3": 4.29, "volume_Å3_per_atom": 25.88, "magnetic_order": "antiferromagnetic", "kind_of_order_is_decided_in_this_method": false, "net_moment_μB_per_formula_unit": 0.0, "dimensions_of_bonding": 3, "is_polar": false, "nearest_neighbours_Å": {"Y–Pd": 3.07, "Y–Mg": 3.26}, "neighbours": {"Y1": "8 Mg (4 at 3.26 and 4 at 3.28 Å) and 4 Y at 3.67 Å", "Y2": "4 Pd at 3.07 Å, 5 Y (1 at 3.28 and 4 at 3.67 Å) and 4 Mg at 3.32 Å", "Mg1": "8 Y at 3.28 Å and 4 Mg at 3.67 Å", "Mg2": "8 Y (4 at 3.26 and 4 at 3.32 Å) and 4 Mg at 3.67 Å", "Pd": "8 Y at 3.07 Å [cube]"}, "shortest_distances_of_other_pairs_Å": {"Pd–Pd": 3.67, "Mg–Pd": 3.7}, "lowest_mixture_of_other_formulas": [{"formula": "Y11Mg9Pd4", "space_group": "Cmmm", "share_of_atoms": 0.6, "formation_energy_eV_per_atom": -0.403, "structure_is_by_analogy": true}, {"formula": "YMg", "space_group": "Pm-3m", "share_of_atoms": 0.25, "formation_energy_eV_per_atom": -0.112, "structure_is_from": "the Materials Project"}, {"formula": "Y4MgPd", "space_group": "F-43m", "share_of_atoms": 0.15, "formation_energy_eV_per_atom": -0.369, "structure_is_from": "the Materials Project"}], "energy_above_that_mixture_meV_per_atom": 27}, "structure": {"cell": {"a": 3.672, "c": 15.348}, "sites": [["Y", "2g", 0, 0, 0.1304], ["Y", "2g", 0, 0, 0.3932], ["Mg", "1c", 0.5, 0.5, 0], ["Mg", "2h", 0.5, 0.5, 0.2589], ["Pd", "1d", 0.5, 0.5, 0.5]], "relaxed_in": "r²SCAN", "before_relaxation": {"source": "a calculated one from the Alexandria database", "space_group": "P4/mmm", "cell": {"a": 3.703, "c": 15.032}, "sites": [["Y", "2g", 0, 0, 0.1302], ["Y", "2g", 0, 0, 0.3908], ["Mg", "1c", 0.5, 0.5, 0], ["Mg", "2h", 0.5, 0.5, 0.2582], ["Pd", "1d", 0.5, 0.5, 0.5]]}}, "notes_on_the_results": {"notes": ["The relaxed crystal is itself among the listed phases, one from Alexandria.", "The magnetic order is undecided, since the lowest states are too close to rank with confidence. Only some starts reach its moments, and DFT often gives such a metal moments that the real one lacks, so this one's may not be real."]}, "run_times": {"relaxation_and_ground_state": ["The learned potential PET-MAD, first guess at the structure, which DFT may not use (8 atoms): 15 s on 4 vCPUs (AMD EPYC).", "r²SCAN single point, 16 runs: from 9 s (8 atoms, 196 k-points, light settings) to 50 s (16 atoms, 100 k-points, spin-polarised, light settings) on 4 vCPUs (AMD EPYC), summing to 7.5 min.", "r²SCAN single point, 4 runs (16 atoms, 128 k-points, spin-polarised, light settings): 21 to 34 s each on 16 vCPUs (AMD EPYC), summing to 1.7 min.", "r²SCAN relaxation, 4 runs (8 atoms, 5 steps): from 14 s (484 k-points) to 30 s (484 k-points, spin-polarised) on 16 vCPUs (AMD EPYC), summing to 84 s.", "r²SCAN single point with band energies (8 atoms, 484 k-points, bands at 123 k-points, spin-polarised): 22 s on 16 vCPUs (AMD EPYC).", "Together these used 86 vCPU-minutes."]}}